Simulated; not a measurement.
{"formula": "Nb3Mo3AlSn", "space_group": "R3", "property": "relaxed structure and formation energy", "method": {"name": "r²SCAN", "program": "dft", "known_error": "On alloys and other crystals with few anions or none in our tests, it missed measured formation enthalpies by 0.05 eV per atom and volumes by 1.5% on average. Its competing phases and elements may have used any of our builds. Put on one zero, their energies agreed within 0.13 meV per atom in nine of ten, but about one magnetic run in fifty ended in another state."}, "notes": ["A learned potential took the relaxation's first steps, and DFT finished it. No distortion of lower symmetry was looked for, except any that an order of spins or orbitals brings, so the crystal may be unstable against one.", "The values with spin–orbit coupling rest on a further run, with no atom moved. All the others leave it out.", "The hull is built from a list of measured and predicted phases of these elements, in the same method. Most of those were relaxed by a learned potential and then loosely by DFT, which in a few left the potential's cell as it was.", "In our tests the cohesive energies of 22 transition metals missed by 0.4 eV per atom on average, and a compound carries its elements' errors in proportion.", "The states at the Fermi level are averaged over about 0.1 eV.", "The formation energy is relative to bcc Nb, bcc Mo, fcc Al and grey Sn.", "Our list of phases has no other structure of this formula, so none was compared.", "The relaxed crystal is itself among the listed phases, one from the Materials Project.", "r²SCAN puts grey tin, the reference for Sn, about 0.1 eV per atom too far below white tin, the metal (against the real difference in Mehl et al., arXiv:2010.07168). So a metal's formation energy can be about 0.1 eV too high for each Sn atom, as our fit to measured intermetallics also finds, with a wide scatter. That changes its energy above the hull only where elemental Sn is a competing phase."], "values": {"formation_energy_eV_per_atom": -0.211, "energy_above_hull_meV_per_atom": 32, "cohesive_energy_eV_per_atom": 5.59, "band_gap_eV": 0.0, "states_at_fermi_level_per_eV_per_atom": 0.5, "unenhanced_sommerfeld_coefficient_mJ_per_K2_per_mol_of_atoms": 1.17, "density_g_per_cm3": 8.75, "volume_Å3_per_atom": 16.89, "magnetic_order": "none", "formation_energy_with_spin_orbit_eV_per_atom": -0.211, "band_gap_with_spin_orbit_eV": 0.0, "states_at_fermi_level_with_spin_orbit_per_eV_per_atom": 0.48, "dimensions_of_bonding": 3, "is_polar": true, "nearest_neighbours_Å": {"Nb–Mo": 2.5, "Mo–Al": 2.84, "Nb–Sn": 2.87}, "neighbours": {"Nb": "6 Mo (2 at 2.50 to 2.63 and 4 at 3.13 to 3.15 Å), 2 Al at 2.85 and 2.87 Å, 2 Sn at 2.87 and 2.90 Å and 4 Nb (2 at 3.13 and 2 at 3.17 Å)", "Mo": "6 Nb (2 at 2.50 to 2.63 and 4 at 3.13 to 3.15 Å), 2 Al at 2.84 and 2.86 Å, 2 Sn at 2.88 Å and 4 Mo (2 at 3.14 and 2 at 3.15 Å)", "Al": "6 Mo (3 at 2.84 and 3 at 2.86 Å) and 6 Nb (3 at 2.85 and 3 at 2.87 Å) [icosahedron]", "Sn": "6 Nb (3 at 2.87 and 3 at 2.90 Å) and 6 Mo at 2.88 Å [icosahedron]"}, "lowest_mixture_of_other_formulas": [{"formula": "NbMo5Al2", "space_group": "Pm", "share_of_atoms": 0.5, "formation_energy_eV_per_atom": -0.275, "structure_is_from": "our own calculations"}, {"formula": "Nb5MoSn2", "space_group": "P-4m2", "share_of_atoms": 0.5, "formation_energy_eV_per_atom": -0.211, "structure_is_by_analogy": true}], "energy_above_that_mixture_meV_per_atom": 32}, "structure": {"cell": {"a": 7.261, "c": 8.877}, "sites": [["Nb", "9b", 0.0037, 0.7502, 0], ["Mo", "9b", 0.0845, 0.4145, 0.1617], ["Al", "3a", 0, 0, 0.2491], ["Sn", "3a", 0, 0, 0.746]], "relaxed_in": "r²SCAN", "before_relaxation": {"source": "a calculated one from the Materials Project", "space_group": "R3", "cell": {"a": 7.296, "c": 8.931}, "sites": [["Nb", "9b", 0.0026, 0.7494, 0], ["Mo", "9b", 0.0844, 0.4154, 0.1633], ["Al", "3a", 0, 0, 0.2495], ["Sn", "3a", 0, 0, 0.7469]]}}, "notes_on_the_results": {"notes": ["No lower state came from starting with parallel or opposed spins."]}, "run_times": {"relaxation_and_ground_state": ["r²SCAN single point, 7 runs (8 atoms): from 11 s (81 k-points, spin-polarised) to 25 s (686 k-points) on 4 vCPUs (AMD EPYC), summing to 2.0 min.", "r²SCAN single point, 5 runs (spin-polarised, light settings): from 11 s (8 atoms, 250 k-points) to 29 s (16 atoms, 128 k-points) on 16 vCPUs (AMD EPYC), summing to 1.7 min.", "r²SCAN relaxation (8 atoms, 250 k-points, 6 steps): 11 s on 16 vCPUs (AMD EPYC).", "r²SCAN single point with band energies (8 atoms, 432 k-points, bands at 266 k-points): 14 s on 16 vCPUs (AMD EPYC).", "r²SCAN single point with density of states (8 atoms, 128 k-points, 1,024-point k-mesh for the density of states): 10 s on 16 vCPUs (AMD EPYC).", "r²SCAN+SOC single point with density of states (8 atoms, 128 k-points, 1,024-point k-mesh for the density of states): 25 s on 16 vCPUs (AMD EPYC).", "Together these used 52 vCPU-minutes."]}}